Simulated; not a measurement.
{"formula": "C9H7ClN2O2", "space_group": "P-1", "property": "relaxed structure and formation energy", "method": {"name": "r²SCAN+rVV10", "program": "dft", "known_error": "On molecular and organic crystals with hydrogen in our tests, none with a Hubbard U, it put 14 formation energies 0.1 eV per atom below their measured enthalpies, and made volumes 5% too small, on average. Its competing phases and elements may have used any of our builds. Put on one zero, their energies agreed within 0.13 meV per atom in nine of ten, but about one magnetic run in fifty ended in another state."}, "notes": ["The hull is built from a list of measured and predicted phases of these elements, in the same method. Most of those were relaxed by a learned potential and then loosely by DFT, which in a few left the potential's cell as it was.", "The formation energy leaves out zero-point energy, which matters with so much hydrogen, and in our tests those of compounds rich in N–H bonds lay 0.06 to 0.19 eV per atom below their measured enthalpies.", "The cohesive energy is relative to free atoms, and not to free molecules.", "An organic compound can lie far above the hull and still keep, since its bonds change only over high barriers.", "The groups are judged by their atoms' distances, and leave out bonds to metals.", "A label such as C1 counts that element's sites, in the structure's order.", "The formation energy is relative to graphite, H₂ molecules, O₂ molecules, N₂ molecules and Cl₂ molecules.", "Our list of phases has no other structure of this formula, so none was compared."], "caution": "Some of these results are doubtful; see the notes after them.", "values": {"formation_energy_eV_per_atom": 0.023, "energy_above_hull_meV_per_atom": 522, "cohesive_energy_eV_per_atom": 4.85, "band_gap_eV": 1.65, "gap_is_direct": false, "least_direct_gap_eV": 1.82, "density_g_per_cm3": 1.58, "volume_Å3_per_atom": 10.57, "magnetic_order": "none", "covalent_groups_of_non_metals_per_formula_unit": {"C9H7ClN2O2": 1}, "dimensions_of_bonding": 0, "is_polar": false, "nearest_neighbours_Å": {"H–N": 1.01, "C–H": 1.07, "C–C": 1.2, "O–N": 1.24, "C–N": 1.34, "C–Cl": 1.74}, "neighbours": {"C1 and C2": "1 N at 1.34 to 1.42 Å and 2 C at 1.40 to 1.43 Å", "C3, C7 and C8": "1 H at 1.08 Å and 2 C at 1.37 to 1.42 Å (C–C–C 119 to 122°)", "C4": "1 H at 1.07 Å and 1 C at 1.20 Å", "C5": "2 C at 1.20 and 1.46 Å (180° apart)", "C6": "2 H at 1.09 and 1.10 Å (107° apart), 1 N at 1.45 Å and 1 C at 1.46 Å (N–C–C 114°)", "C9": "2 C at 1.37 and 1.40 Å (121° apart) and 1 Cl at 1.74 Å", "H1, H2, H3, H4, H6 and H7": "1 C at 1.07 to 1.10 Å", "H5": "1 N at 1.01 Å, facing 1 O at 1.86 Å (N–H···O 128°)", "O1 and O2": "1 N at 1.24 to 1.25 Å", "N1": "2 O at 1.24 and 1.25 Å (122° apart) and 1 C at 1.42 Å", "N2": "1 H at 1.01 Å and 2 C at 1.34 and 1.45 Å (C–N–C 124°)", "Cl": "1 C at 1.74 Å"}, "lowest_mixture_of_other_formulas": [{"formula": "C", "share_of_atoms": 0.381}, {"formula": "NH4Cl", "space_group": "P-43m", "share_of_atoms": 0.286, "formation_energy_eV_per_atom": -0.706, "structure_is_from": "the Materials Project"}, {"formula": "NH4HCO3", "space_group": "Pccn", "share_of_atoms": 0.238, "formation_energy_eV_per_atom": -0.965, "structure_is_from": "the Materials Project"}, {"formula": "C3H3O3N3", "space_group": "C2/c", "share_of_atoms": 0.095, "formation_energy_eV_per_atom": -0.711, "structure_is_from": "the Materials Project"}], "energy_above_that_mixture_meV_per_atom": 522}, "measured": ["Measured at 295 K: a = 6.103 Å, b = 8.536 Å, c = 10.175 Å, α = 112.46°, β = 95.21° and γ = 99.62° (Chaudhary et al., The Journal of organic chemistry, 2019; COD 4035897). The relaxed volume is 6.8% smaller. In the measured cell, the relaxed fractional coordinates put every atom but H within 0.18 Å of its measured place, and every H within 0.29 Å. A measured place of H is often rough, above all where it was found with X-rays, which hardly see H and put it too near the atom that it is bonded to. One C atom's nearest C in the measured crystal lies at 1.16 Å, and in the relaxed one those two lie 1.20 Å apart. Either the calculation or the measurement may be at fault, since published coordinates are often much less sure than the cell.", "Measured: volume 11.33 Å³/atom (295 K, diffraction)."], "structure": {"cell": {"a": 5.966, "b": 8.255, "c": 10.131, "alpha": 114.44, "beta": 95.24, "gamma": 97.87}, "sites": [["C", "2i", 0.0032, 0.3349, 0.2928], ["C", "2i", 0.0334, 0.7433, 0.6069], ["C", "2i", 0.1868, 0.7, 0.8165], ["C", "2i", 0.2291, 0.3006, 0.9231], ["C", "2i", 0.2346, 0.4021, 0.0499], ["C", "2i", 0.2404, 0.5258, 0.2033], ["C", "2i", 0.2425, 0.8536, 0.6195], ["C", "2i", 0.3904, 0.8089, 0.8287], ["C", "2i", 0.4168, 0.8874, 0.7307], ["H", "2i", 0.114, 0.6122, 0.2096], ["H", "2i", 0.1707, 0.6414, 0.8938], ["H", "2i", 0.2245, 0.2144, 0.8099], ["H", "2i", 0.2597, 0.9117, 0.5421], ["H", "2i", 0.334, 0.458, 0.3784], ["H", "2i", 0.4088, 0.6149, 0.2476], ["H", "2i", 0.4685, 0.1667, 0.086], ["O", "2i", 0.0988, 0.2163, 0.5953], ["O", "2i", 0.333, 0.3754, 0.5232], ["N", "2i", 0.141, 0.2839, 0.5098], ["N", "2i", 0.2032, 0.437, 0.2989], ["Cl", "2i", 0.3263, 0.9697, 0.2466]], "relaxed_in": "r²SCAN+rVV10", "before_relaxation": {"source": "a measured one from the Crystallography Open Database", "space_group": "P-1", "cell": {"a": 6.103, "b": 8.536, "c": 10.175, "alpha": 112.46, "beta": 95.21, "gamma": 99.62}, "sites": [["C", "2i", 0.0025, 0.3325, 0.2958], ["C", "2i", 0.0318, 0.7432, 0.6041], ["C", "2i", 0.1875, 0.7067, 0.8115], ["C", "2i", 0.2272, 0.2947, 0.9326], ["C", "2i", 0.2299, 0.3914, 0.0499], ["C", "2i", 0.231, 0.516, 0.1974], ["C", "2i", 0.2345, 0.8519, 0.6126], ["C", "2i", 0.3851, 0.8125, 0.819], ["C", "2i", 0.4089, 0.8865, 0.7197], ["H", "2i", 0.1137, 0.5793, 0.1952], ["H", "2i", 0.1763, 0.6582, 0.8791], ["H", "2i", 0.225, 0.2171, 0.8386], ["H", "2i", 0.2506, 0.9005, 0.5454], ["H", "2i", 0.303, 0.457, 0.357], ["H", "2i", 0.3745, 0.5993, 0.2315], ["H", "2i", 0.4944, 0.1645, 0.1086], ["O", "2i", 0.1047, 0.2204, 0.5987], ["O", "2i", 0.3294, 0.3792, 0.5255], ["N", "2i", 0.1444, 0.2871, 0.5134], ["N", "2i", 0.196, 0.4363, 0.2991], ["Cl", "2i", 0.3382, 0.9746, 0.2649]]}}, "notes_on_the_results": {"notes": ["DFT reaches this structure both by itself and after a learned potential has taken the relaxation's first steps. No distortion of lower symmetry was looked for, except any that an order of spins or orbitals brings, so the crystal may be unstable against one.", "Its volume ends 7% smaller than in the measured structure from which it began. The calculation leaves out thermal and zero-point expansion.", "The strongest bonds, judged by their lengths, form separate C₉H₇O₂N₂Cl groups, and the shortest contact between those is H–O at 2.14 Å. Between atoms other than H it is O–O at 2.88 Å.", "No moments survive from a start with parallel spins.", "The band gap is indirect, from the zone-boundary point k = (0, 0, 0.5) to the zone-boundary point k = (0.5, −0.5, 0.5). The least direct gap lies at Γ. Here k is in the reciprocal axes of the conventional cell.", "In our tests on crystals of molecules, so narrow a gap in r²SCAN+rVV10 was typically 25 to 40% narrower than HSE06's, which may itself be too narrow."]}, "run_times": {"relaxation_and_ground_state": ["The learned potential PET-MAD, first guess at the structure, which DFT may not use (42 atoms): 36 s on 4 vCPUs (AMD EPYC).", "r²SCAN+rVV10 single point, 2 runs (42 atoms, 24 k-points, spin-polarised): 12 to 15 s each on 16 vCPUs.", "r²SCAN+rVV10 relaxation, 4 runs (42 atoms): from 9 s (24 k-points, 2 steps) to 30 s (24 k-points, 15 steps) on 16 vCPUs (AMD EPYC), summing to 83 s.", "r²SCAN+rVV10 single point with band energies, 3 runs (42 atoms, 24 k-points): from 10 s (bands at 15 k-points) to 18 s (bands at 116 k-points) on 16 vCPUs (AMD EPYC), summing to 40 s.", "Together these used 42 vCPU-minutes."]}}